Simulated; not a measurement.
{"material": "amorphous SiO₂/largely crystalline HfO₂ with an oxide layer of 75% Li and 25% Th", "family": "dipole layers between amorphous silica and largely crystalline hafnia", "design": {"dopant": "Th", "codopant": "Li", "share": 75}, "added_cations_1e14_per_cm2": {"Li": 5.44, "Th": 1.81}, "method": "Learned potentials made this structure. NEP89 quenched the two films, and PET-MAD relaxed them, and then, with every mass set to 25 u, melted the middle of the stack at 5000 K, held it at 3200 K for 4.5 ps, cooled it to 1400 K in 9 ps and then to 100 K, and relaxed it. r²SCAN at 500 eV (PAW, Γ point, dipole correction) then relaxed it for up to 12 steps, towards 0.12 eV/Å. Atoms tagged 0 stayed where the potentials put them, and those tagged 2 moved as one body. The undoped stacks' and crystalline oxides' values were calculated beforehand in the DFT code, with the same PAW files. A threshold shift is the vacuum step of a blank, which is the same stack with a layer of HfO₂, less this stack's.", "check_against_measurements": "This method missed its check: for six elements, differences between mean shifts were 0.32 V off, where 0.25 was allowed and predicting no change gives 0.44. That supports a large change's direction, and not its size. The other quantities are unchecked. No measured shift was compared for Li. No measured shift was compared for Th.", "limits": "There is no silicon channel, gate metal or fixed charge, and the layer was put at the interface by hand. The potentials have no explicit long-range electrostatics. PET-MAD's energies favour large dipoles more than r²SCAN's do, so it probably exaggerates differences between layers. The slab's free faces can set its gap. The melt's height is fixed by an assumed volume for each oxide, which the added thickness mostly repeats.", "note": "This is one small glass. Its step scatters from glass to glass by 0.6 to 1.2 V, depending on the layer, so only the mean of many is a prediction. A state's shares are as the DFT code divides it among the atoms, and another division would give other shares.", "zero_of_the_shifts": "The blank only adds HfO₂ to HfO₂, which should shift nothing, yet its vacuum step lies 0.26 ± 0.05 V from that of the stack with no layer, for an unknown cause. So the zero of these shifts is unsure by about that much, and those from the blank were mostly more negative than the measured ones.", "threshold_shift_of_all_cells_V": {"mean": -0.895, "standard_error": 0.072, "cells": 128, "mean_from_the_stack_with_no_layer": -0.631}, "r2SCAN": {"vacuum_step_hafnia_less_silica_eV": 0.072, "slab_gap_eV": 3.513, "highest_filled_state_shares": {"O": 0.95, "Si": 0.0, "Hf": 0.05, "Li": 0.0, "Th": 0.0}, "lowest_empty_state_shares": {"O": 0.56, "Si": 0.41, "Hf": 0.0, "Li": 0.03, "Th": 0.0}, "threshold_shift_V": -1.631, "largest_force_left_eV_per_angstrom": 0.06, "dopants": {"Li": {"effective_coordination_number": 3.51, "oxygen_bond_angstrom": 1.988, "share_of_its_oxygens_on_Si": 0.65, "share_of_its_oxygens_on_Hf": 0.53}, "Th": {"effective_coordination_number": 6.02, "oxygen_bond_angstrom": 2.355, "share_of_its_oxygens_on_Si": 0.36, "share_of_its_oxygens_on_Hf": 0.73}}, "Si_O_Si_bridges": 43, "oxygens_on_one_Si": 10, "O_O_bonds": 0}, "structure_from_the_learned_potentials": {"cell_angstrom": [10.5, 10.5, 28.0], "elements": "O O Si O O O O Si Si O O Si O O O Si O O Si Si Si O O Si O O O Si O O Si Si O O O O O Si Si O O O Si Si O O Si O O Si O O O O O O O O O Si O Si Si O O O O Si Si O O Si O Hf O Hf O Hf Hf O O Hf Hf O O O O Hf O O O O O O O Hf O Hf O Hf O Hf O O Hf O O Hf O O O Hf O Hf O O O O O Hf O O O Hf O O O O Hf Hf O Hf Hf Hf O O O Hf O O O O O Hf O O O Li Th O Li Li Th O O Li Li Li O", "tags": "011101000101001110010010000011001100010010101110111010100001101011110111112211121121222211222112111112122111222222221111121112121221121222211222111111111111111", "positions_angstrom": [[2.293, 9.936, 7.388], [7.79, 0.579, 10.32], [4.45, 8.615, 14.17], [3.25, 6.084, 10.959], [10.026, 10.475, 7.594], [9.709, 8.171, 11.472], [7.614, 9.796, 6.285], [3.198, 8.731, 6.794], [0.568, 2.601, 8.862], [5.599, 4.662, 13.315], [9.346, 1.275, 5.497], [5.863, 0.402, 12.538], [1.461, 1.271, 8.869], [9.196, 4.045, 5.628], [4.593, 2.365, 16.626], [6.931, 5.65, 9.771], [8.161, 7.145, 13.235], [6.15, 9.936, 8.44], [1.002, 10.329, 8.288], [9.378, 4.162, 10.659], [3.392, 6.002, 7.67], [3.493, 7.612, 7.947], [8.182, 2.224, 17.364], [0.441, 7.893, 5.994], [5.853, 1.203, 6.479], [0.282, 7.858, 7.636], [1.754, 5.787, 7.737], [6.083, 5.442, 6.936], [7.559, 6.902, 10.591], [5.424, 0.182, 10.95], [0.398, 6.431, 8.446], [9.341, 2.633, 6.418], [8.112, 4.526, 9.681], [3.83, 3.604, 11.488], [2.081, 8.043, 5.722], [0.166, 2.857, 7.32], [4.703, 9.292, 6.312], [4.095, 4.832, 10.36], [6.062, 10.117, 6.824], [10.09, 9.16, 5.413], [3.623, 3.017, 14.081], [6.029, 2.026, 8.94], [2.78, 6.939, 12.288], [9.2, 10.286, 6.188], [0.873, 9.459, 9.694], [0.405, 3.936, 9.875], [3.264, 2.751, 15.727], [9.614, 5.577, 7.85], [9.994, 0.462, 11.713], [4.752, 3.383, 12.917], [9.703, 1.894, 9.409], [6.267, 6.156, 8.379], [5.698, 8.14, 15.126], [4.55, 5.86, 6.469], [5.623, 2.012, 12.778], [10.116, 6.56, 5.482], [7.469, 5.895, 6.163], [5.995, 3.833, 6.94], [8.076, 2.392, 7.397], [6.323, 0.553, 9.644], [7.308, 0.021, 13.085], [9.087, 5.544, 6.274], [9.117, 1.393, 10.805], [3.85, 4.76, 8.64], [1.905, 8.241, 11.698], [1.8, 6.17, 13.292], [5.683, 5.009, 10.549], [0.646, 8.21, 10.69], [6.465, 2.39, 7.422], [8.926, 2.874, 11.557], [0.605, 6.762, 9.967], [8.693, 6.88, 11.759], [9.44, 7.626, 18.514], [7.788, 0.645, 18.471], [4.518, 0.663, 20.578], [8.01, 1.925, 22.157], [9.094, 4.834, 14.456], [1.247, 4.178, 17.954], [0.624, 0.527, 14.766], [6.256, 3.076, 22.586], [4.451, 10.113, 16.95], [5.954, 8.728, 17.209], [9.756, 4.511, 21.054], [7.185, 3.246, 15.252], [4.518, 5.913, 20.572], [9.763, 0.635, 22.531], [1.007, 0.669, 20.573], [4.512, 7.173, 22.154], [0.249, 2.476, 17.499], [2.65, 9.992, 18.81], [9.766, 8.326, 22.584], [8.014, 8.641, 20.77], [4.515, 8.64, 20.765], [6.17, 9.872, 18.931], [1.753, 0.83, 13.199], [4.511, 1.925, 22.157], [7.929, 4.861, 16.933], [4.68, 5.822, 18.34], [10.05, 9.296, 14.766], [6.38, 3.355, 17.193], [2.377, 1.396, 15.657], [1.008, 1.926, 22.156], [3.069, 8.936, 14.971], [1.007, 3.393, 20.764], [1.01, 7.176, 22.15], [0.885, 10.201, 16.818], [4.025, 7.595, 17.577], [9.264, 3.422, 16.029], [6.267, 0.635, 22.528], [4.51, 3.387, 20.762], [2.76, 5.883, 22.516], [9.763, 9.763, 21.057], [8.006, 5.919, 20.573], [2.759, 4.506, 21.052], [8.008, 3.392, 20.766], [1.002, 5.916, 20.57], [4.751, 10.06, 13.418], [2.916, 4.907, 18.876], [9.771, 1.931, 14.763], [9.711, 8.803, 16.977], [7.772, 9.751, 16.903], [2.76, 8.323, 22.582], [2.636, 2.138, 18.619], [4.3, 1.013, 18.424], [9.844, 4.692, 18.957], [6.261, 5.884, 22.53], [6.488, 7.09, 18.194], [6.26, 8.325, 22.587], [2.632, 8.882, 16.953], [6.266, 9.759, 21.06], [8.018, 0.668, 20.575], [1.038, 0.907, 18.472], [8.334, 6.047, 18.519], [6.259, 4.51, 21.056], [5.285, 5.054, 16.559], [9.758, 3.077, 22.584], [2.76, 0.634, 22.524], [8.012, 7.173, 22.158], [2.759, 3.075, 22.582], [1.034, 7.662, 16.604], [9.698, 10.341, 18.792], [1.013, 8.643, 20.76], [9.757, 5.885, 22.526], [2.764, 9.759, 21.057], [2.475, 3.988, 16.318], [8.691, 7.32, 15.915], [0.152, 4.951, 16.442], [8.77, 9.746, 12.225], [6.965, 5.619, 14.844], [6.087, 1.889, 18.64], [3.303, 0.515, 14.181], [2.089, 2.644, 12.898], [0.08, 6.505, 14.785], [9.515, 5.463, 11.639], [4.123, 7.515, 13.015], [1.29, 0.146, 11.618], [8.089, 8.848, 14.488], [7.88, 1.896, 13.9], [6.251, 4.591, 18.943]]}, "structure_after_r2SCAN": {"cell_angstrom": [10.5, 10.5, 28.0], "elements": "O O Si O O O O Si Si O O Si O O O Si O O Si Si Si O O Si O O O Si O O Si Si O O O O O Si Si O O O Si Si O O Si O O Si O O O O O O O O O Si O Si Si O O O O Si Si O O Si O Hf O Hf O Hf Hf O O Hf Hf O O O O Hf O O O O O O O Hf O Hf O Hf O Hf O O Hf O O Hf O O O Hf O Hf O O O O O Hf O O O Hf O O O O Hf Hf O Hf Hf Hf O O O Hf O O O O O Hf O O O Li Th O Li Li Th O O Li Li Li O", "tags": "011101000101001110010010000011001100010010101110111010100001101011110111112211121121222211222112111112122111222222221111121112121221121222211222111111111111111", "positions_angstrom": [[2.293, 9.936, 7.388], [7.782, 0.607, 10.293], [4.356, 8.7, 14.031], [3.26, 6.104, 10.898], [10.026, 10.475, 7.594], [9.723, 8.186, 11.463], [7.614, 9.796, 6.285], [3.198, 8.731, 6.794], [0.568, 2.601, 8.862], [5.471, 4.737, 13.16], [9.346, 1.275, 5.497], [5.823, 0.447, 12.484], [1.461, 1.271, 8.869], [9.196, 4.045, 5.628], [4.418, 2.489, 16.453], [6.93, 5.644, 9.758], [8.056, 7.247, 13.127], [6.15, 9.936, 8.44], [1.002, 10.329, 8.288], [9.359, 4.179, 10.65], [3.392, 6.002, 7.67], [3.493, 7.612, 7.947], [8.018, 2.352, 17.167], [0.441, 7.893, 5.994], [5.853, 1.203, 6.479], [0.282, 7.858, 7.636], [1.754, 5.787, 7.737], [6.083, 5.442, 6.936], [7.552, 6.94, 10.499], [5.396, 0.189, 10.905], [0.398, 6.431, 8.446], [9.341, 2.633, 6.418], [8.1, 4.514, 9.652], [3.776, 3.579, 11.383], [2.081, 8.043, 5.722], [0.166, 2.857, 7.32], [4.703, 9.292, 6.312], [4.094, 4.836, 10.333], [6.062, 10.117, 6.824], [10.09, 9.16, 5.413], [3.534, 3.051, 13.936], [6.029, 2.026, 8.94], [2.768, 6.939, 12.23], [9.2, 10.286, 6.188], [0.856, 9.476, 9.685], [0.391, 3.942, 9.859], [3.09, 2.853, 15.558], [9.614, 5.577, 7.85], [9.956, 0.468, 11.772], [4.694, 3.405, 12.824], [9.733, 1.859, 9.44], [6.267, 6.156, 8.379], [5.624, 8.265, 14.972], [4.55, 5.86, 6.469], [5.614, 2.068, 12.687], [10.116, 6.56, 5.482], [7.469, 5.895, 6.163], [5.995, 3.833, 6.94], [8.076, 2.392, 7.397], [6.323, 0.558, 9.635], [7.248, 0.064, 13.074], [9.087, 5.544, 6.274], [9.096, 1.387, 10.834], [3.85, 4.76, 8.64], [1.926, 8.264, 11.65], [1.765, 6.168, 13.195], [5.685, 4.995, 10.524], [0.648, 8.22, 10.681], [6.465, 2.39, 7.422], [8.91, 2.893, 11.539], [0.611, 6.772, 9.956], [8.65, 6.942, 11.69], [9.319, 7.8, 18.359], [7.612, 0.773, 18.239], [4.336, 0.816, 20.336], [7.828, 2.078, 21.914], [8.939, 4.969, 14.292], [1.08, 4.3, 17.76], [0.47, 0.661, 14.506], [6.074, 3.229, 22.343], [4.278, 10.251, 16.717], [5.765, 8.862, 17.043], [9.574, 4.664, 20.812], [7.021, 3.358, 15.068], [4.335, 6.066, 20.33], [9.581, 0.787, 22.289], [0.824, 0.821, 20.331], [4.33, 7.325, 21.912], [0.058, 2.615, 17.3], [2.472, 10.134, 18.567], [9.583, 8.479, 22.341], [7.831, 8.794, 20.528], [4.332, 8.793, 20.523], [5.991, 10.011, 18.707], [1.723, 0.968, 13.02], [4.328, 2.078, 21.914], [7.759, 4.979, 16.732], [4.506, 5.954, 18.108], [9.859, 9.445, 14.475], [6.214, 3.474, 17.006], [2.201, 1.498, 15.507], [0.825, 2.079, 21.913], [2.946, 9.001, 14.773], [0.825, 3.545, 20.522], [0.827, 7.329, 21.908], [0.696, 10.324, 16.564], [3.854, 7.736, 17.368], [9.112, 3.549, 15.846], [6.084, 0.788, 22.286], [4.328, 3.54, 20.52], [2.577, 6.036, 22.274], [9.58, 9.916, 20.815], [7.823, 6.071, 20.331], [2.576, 4.659, 20.809], [7.825, 3.544, 20.524], [0.819, 6.069, 20.328], [4.657, 10.149, 13.315], [2.747, 5.054, 18.638], [9.63, 2.068, 14.571], [9.545, 8.936, 16.801], [7.593, 9.865, 16.667], [2.578, 8.476, 22.34], [2.446, 2.284, 18.404], [4.117, 1.16, 18.199], [9.663, 4.845, 18.72], [6.078, 6.036, 22.288], [6.323, 7.21, 17.978], [6.078, 8.478, 22.345], [2.462, 9.019, 16.742], [6.083, 9.911, 20.817], [7.836, 0.821, 20.333], [0.86, 1.038, 18.224], [8.195, 6.224, 18.273], [6.076, 4.663, 20.814], [5.107, 5.175, 16.334], [9.575, 3.23, 22.341], [2.578, 0.787, 22.282], [7.829, 7.326, 21.916], [2.577, 3.228, 22.34], [0.864, 7.8, 16.375], [9.524, 10.483, 18.544], [0.83, 8.796, 20.518], [9.574, 6.037, 22.284], [2.581, 9.912, 20.815], [2.293, 4.102, 16.104], [8.553, 7.423, 15.802], [-0.002, 5.089, 16.255], [8.965, 9.726, 12.666], [6.8, 5.73, 14.687], [5.92, 2.006, 18.429], [3.2, 0.601, 14.083], [2.112, 2.734, 12.645], [-0.061, 6.619, 14.617], [9.472, 5.514, 11.585], [4.118, 7.541, 12.919], [1.266, 0.244, 11.462], [7.72, 9.018, 14.505], [7.708, 1.981, 13.821], [6.052, 4.712, 18.713]]}, "run_times": ["melt and quench of 2 cells with the learned potential PET-MAD, 64 runs (159 atoms): 2,558 to 6,768 s each on 4 vCPUs (AMD EPYC, Intel Xeon).", "r²SCAN relaxation, 128 runs (159 atoms): 116 to 1,027 s each on 16 vCPUs (AMD EPYC, Intel Xeon).", "HSE06 single point, 4 runs (159 atoms): 545 to 753 s each on 16 vCPUs (Intel Xeon)."]}